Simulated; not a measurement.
{"formula": "W2MoSe6", "space_group": "P-6m2", "property": "spin–orbit splittings at the band edges", "method": {"name": "r²SCAN with spin–orbit coupling", "program": "The DFT code for the states' shares on the atoms", "known_error": "In our tests on 11 semiconductors with no atom heavier than tellurium, r²SCAN's split-off energies were typically 5% under the measured ones (in Carrier and Wei, arXiv:cond-mat/0403409), while its gaps are usually too narrow, and its spin splittings have had only one test against measurement (Sakano et al., arXiv:1205.3005)."}, "notes": ["The bands, and so the gap, were made self-consistent with spin–orbit coupling, with no atom moved.", "Coordinates of k are in the reciprocal axes of the conventional cell.", "The remaining notes are on the crystal's structure and ground state.", "The gap in r²SCAN+rVV10 is typically 20 to 30% too narrow, by our tests."], "structure": {"cell": {"a": 3.301, "c": 20.302}, "sites": [["W", "2g", 0, 0, 0.3232], ["Mo", "1c", "1/3", "2/3", 0], ["Se", "2g", 0, 0, 0.0817], ["Se", "2h", "1/3", "2/3", 0.2412], ["Se", "2h", "1/3", "2/3", 0.4052]], "relaxed_in": "r²SCAN+rVV10", "starting_structure": "a calculated one from the Alexandria database"}, "values": {"r²SCAN_gap_without_the_coupling_eV": 1.15, "r²SCAN_gap_with_the_coupling_eV": 1.06, "valence_top_at": "H", "conduction_bottom_at": "near k = (0.18, 0.18, 0)", "valence_spin_splitting_meV": 520, "conduction_spin_splitting_meV": 55}, "ground_state": {"method": "r²SCAN+rVV10", "program": "dft", "energy_above_hull_meV_per_atom": 11, "magnetic_order": "none"}, "notes_on_the_results": {"notes": ["Without the coupling, neither edge is a threefold level that lies clear of the other bands, so no split-off energy is given.", "Spins at the valence edge: the band's two branches lie 522 meV apart, with their spins along [0 0 1]. The second branch is taken as the nearest level with an opposed spin that has over half in common with the edge (here 83%). That is the sum, over the atoms, of the smaller of the two states' shares on each, from a further run that projected them on atomic orbitals. A nearer level with an opposed spin lies 358 meV lower than the edge, but has only 21% in common with it by their shares on the atoms, and so is taken as another band's. The splitting includes any repulsion from that band. The edge is a valley away from the k-points at which time reversal makes them meet, so it has no linear coefficient.", "Spins at the conduction edge: the band's two branches lie 55 meV apart, with their spins along [0 0 1]. The edge is a valley away from the k-points at which time reversal makes them meet, so it has no linear coefficient.", "The remaining notes are on the crystal's structure and ground state.", "The crystal lies 11 meV per atom above another structure of this formula, one from our own calculations in space group Cmcm."]}, "run_times": {"this_property": ["r²SCAN single point, 2 runs (9 atoms): 13 s (98 k-points) and 17 s (242 k-points) on 4 vCPUs (AMD EPYC).", "r²SCAN single point with band energies, 2 runs (9 atoms, 98 k-points): 18 s (bands at 23 k-points) and 23 s (bands at 47 k-points) on 4 vCPUs (AMD EPYC).", "r²SCAN+SOC single point with band energies (9 atoms, 98 k-points, with a search for the band edges over many further k-points): 21 s on 16 vCPUs (AMD EPYC).", "r²SCAN+SOC single point with band energies (9 atoms, 98 k-points, bands at 3 k-points): 1.8 min on 4 vCPUs (Intel Xeon).", "Together these used 17 vCPU-minutes."]}}